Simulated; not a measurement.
{"formula": "Ba5La3Ga4O16", "space_group": "P1", "property": "plasma frequency and Fermi velocity", "method": {"name": "r²SCAN", "program": "The DFT code and BoltzTraP2 26.3.1", "known_error": "In our tests on 28 metals, its plasma frequencies missed the measured ones by 13% in the median and were mostly too high, most of all in the magnets Fe and FeSn, at 1.7 and 2.6 times the measured."}, "notes": ["BoltzTraP2 interpolated the bands from 642 irreducible k-points. The sums over the Fermi surface are at 300 K, without spin–orbit coupling. The plasma frequency is Drude's, unscreened. All electrons are taken to have one mean free path λ, which isn't calculated. Correlations that make electrons heavier are left out.", "These are the figures of the magnetic order that is given, and can change much with that order.", "The remaining notes are on the crystal's structure and ground state.", "Without a U, r²SCAN can turn an insulating oxide or halide with moments into a metal.", "r²SCAN can give a metal moments that are too large, or that the real one lacks, and can choose the wrong order."], "caution": "The crystal's structure or ground state is in some doubt; see the notes after the results.", "values": {"plasma_frequency_eV": 0.56, "rms_fermi_velocity_1e5_m_per_s": 0.64, "resistivity_times_mean_free_path_1e-16_ohm_m2": 110, "lowest_plasma_frequency_eV": 0.38, "highest_plasma_frequency_eV": 0.74, "resistivity_times_mean_free_path_along_best_axis_1e-16_ohm_m2": 67.8, "resistivity_times_mean_free_path_along_worst_axis_1e-16_ohm_m2": 208, "spin_polarisation_of_current_percent": -91}, "structure": {"cell": {"a": 5.948, "b": 7.382, "c": 10.101, "alpha": 89.68, "beta": 89.59, "gamma": 89.6}, "sites": [["Ba", "1a", 0, 0, 0], ["Ba", "1a", 0.007, 0.1579, 0.3802], ["Ba", "1a", 0.4775, 0.8269, 0.4903], ["Ba", "1a", 0.5029, 0.3317, 0.1563], ["Ba", "1a", 0.9758, 0.5003, 0.6527], ["La", "1a", 0.4692, 0.6647, 0.8718], ["La", "1a", 0.5058, 0.1669, 0.7784], ["La", "1a", 0.9761, 0.6561, 0.272], ["Ga", "1a", 0.0011, 0.4505, 0.9864], ["Ga", "1a", 0.4775, 0.3929, 0.4939], ["Ga", "1a", 0.5031, 0.8721, 0.1542], ["Ga", "1a", 0.9745, 0.942, 0.6688], ["O", "1a", 0.1264, 0.6704, 0.0291], ["O", "1a", 0.2342, 0.3604, 0.8805], ["O", "1a", 0.2496, 0.9009, 0.2547], ["O", "1a", 0.2405, 0.9055, 0.7572], ["O", "1a", 0.2494, 0.4861, 0.3894], ["O", "1a", 0.394, 0.1622, 0.5385], ["O", "1a", 0.4845, 0.518, 0.6529], ["O", "1a", 0.4862, 0.0189, 1.0045], ["O", "1a", 0.6261, 0.6533, 0.1018], ["O", "1a", 0.7393, 0.9441, 0.259], ["O", "1a", 0.7415, 0.4025, 0.8942], ["O", "1a", 0.7303, 0.4528, 0.399], ["O", "1a", 0.7481, 0.8549, 0.7786], ["O", "1a", 0.8634, 0.172, 0.6406], ["O", "1a", 0.9785, 0.8152, 0.511], ["O", "1a", 0.9881, 0.3281, 0.1459]], "relaxed_in": "r²SCAN", "starting_structure": "a calculated one from the Materials Project"}, "ground_state": {"method": "r²SCAN", "program": "dft", "energy_above_hull_meV_per_atom": 38, "magnetic_order": "ferromagnetic", "kind_of_order_is_decided_in_this_method": false}, "notes_on_the_results": {"notes": ["The plasma frequency is 0.74 eV at 7° from b, 0.51 at 11° from a and 0.38 at 9° from the normal to the ab plane, with a root mean square of 0.56.", "The resistivity times λ is 67.8 × 10⁻¹⁶ Ω m² at 6° from b, 128 at 9° from a and 208 at 7° from the normal to the ab plane, with a harmonic mean of 110.", "The mean plasma frequency is 0.12 eV for the majority spin and 0.55 eV for the minority spin, which add in squares. In these sums the two spins have 0.02 and 0.44 states per eV and atom, with root-mean-square velocities of 0.66 and 0.64 × 10⁵ m/s. With one relaxation time, the current's spin polarisation is 91%, in favour of the minority spin.", "The remaining notes are on the crystal's structure and ground state.", "The magnetic order is undecided, since a rougher run with opposed spins, which are slight within the atomic spheres, ended near or below parallel spins and wasn't followed up.", "The ground state's Fermi level lies about 0.1 eV below a gap of about 4.7 eV, with 1 hole between them for every 28 atoms. A functional without exact exchange, or a high symmetry, can spread out a carrier that the real crystal traps."]}, "run_times": {"this_property": ["r²SCAN single point with band energies, 6 runs (28 atoms, 216 k-points, spin-polarised): from 3.8 min (bands at 91 k-points) to 7.4 min (bands at 320 k-points) on 16 vCPUs (AMD EPYC), summing to 33 min.", "BoltzTraP2, band interpolation and Boltzmann transport, 3 runs (28 atoms): from 5 s (23 bands, 91 irreducible k-points) to 5 s (24 bands, 642 irreducible k-points) on 4 vCPUs (Intel Xeon), summing to 15 s.", "Together these used 8.8 vCPU-hours."]}}